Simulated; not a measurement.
{"formula": "KCaH3", "space_group": "Pnma", "property": "electric field gradients and quadrupole couplings", "method": {"name": "r²SCAN", "program": "dft", "known_error": "In our tests on 74 crystals, 83 quadrupole couplings of various elements lay typically 10% from the measured ones, and within 25% four times in five, though small ones can be far off."}, "notes": ["The gradients are for atoms at rest. Vzz is the tensor's principal value of largest size. A coupling is the size of eQVzz/h, for the isotope's tabulated quadrupole moment Q (Stone, IAEA, INDC(NDS)-0833, 2021). A site's number counts its element's sites in the structure's order.", "Our tests had no ²H.", "The remaining notes are on the crystal's structure and ground state.", "The gap in r²SCAN is typically 20 to 30% too narrow, by our tests."], "caution": "Some of these results are doubtful; see the notes after them.", "structure": {"cell": {"a": 6.282, "b": 8.884, "c": 6.283}, "sites": [["K", "4c", 0.0151, 0.25, 0.4969], ["Ca", "4a", 0, 0, 0], ["H", "4c", 0.4883, 0.25, 0.5548], ["H", "8d", 0.2231, 0.5287, 0.723]], "relaxed_in": "r²SCAN", "starting_structure": "a calculated one from the Materials Project"}, "values": {"sites": {"K": {"Vzz_1e21_V_per_m2": -0.72, "asymmetry": 0.84, "Vzz_axis": "at 39° to the line to its nearest atom, an H", "isotope": "39K", "quadrupole_coupling_size_MHz": 1.04, "highest_NQR_line_MHz": 0.58}, "Ca": {"Vzz_1e21_V_per_m2": 0.138, "asymmetry": 0.58, "isotope": "43Ca", "quadrupole_coupling_size_MHz": 0.136, "highest_NQR_line_MHz": 0.028}, "H1": {"Vzz_1e21_V_per_m2": 0.41, "asymmetry": 0.09, "isotope": "2H", "quadrupole_coupling_size_MHz": 0.028, "highest_NQR_line_MHz": 0.022}, "H2": {"Vzz_1e21_V_per_m2": 0.41, "asymmetry": 0.08, "isotope": "2H", "quadrupole_coupling_size_MHz": 0.028, "highest_NQR_line_MHz": 0.022}}}, "ground_state": {"method": "r²SCAN", "program": "dft", "energy_above_hull_meV_per_atom": 34, "magnetic_order": "none"}, "notes_on_the_results": {"notes": ["Where the asymmetry is near 1, Vzz's sign and axis say little."]}, "run_times": {"this_property": ["r²SCAN single point with electric field gradients (20 atoms, 120 k-points): 9 s on 4 vCPUs (Intel Xeon)."]}}